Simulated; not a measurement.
{"formula": "Bi2O3", "space_group": "P31c", "property": "large polarons", "method": {"name": "r²SCAN, by Fröhlich's model and Feynman's solution of it, from the band masses, the Born charges and the vibrations at Γ", "program": "dft", "known_error": "In our tests on six simple semiconductors and halides, the electrons' coupling lay within 20% of the value that follows from measurements in five (listed by Devreese, arXiv:cond-mat/0004497) and was half of it in CuCl (whose measured phonon we took from memory), and holes, edges of d or f bands and compounds of Pb, Bi or Po weren't tested."}, "notes": ["Spin–orbit coupling is left out. Where an edge is made of the levels of Bi, other than s levels, it can change that carrier's mass severalfold, and the other values change with the mass.", "Masses are in electron masses, at the polar phonons' energy from each band edge, and α is the Fröhlich coupling. The model leaves out short-range forces, which can trap a carrier whatever its α.", "Here k is in the reciprocal vectors of the cell that is given.", "The remaining notes are on the crystal's structure and ground state.", "With spin–orbit coupling a gap in r²SCAN is usually too narrow, so it needn't be nearer the real one than the gap without."], "caution": "Some of these results are doubtful; see the notes after them.", "values": {"electron_frohlich_coupling": 1.3, "electron_polaron_binding_meV": 65, "electron_polaron_mass_m_e": 0.43, "hole_frohlich_coupling": 3.08, "hole_polaron_binding_meV": 158, "hole_polaron_mass_m_e": null, "mean_longitudinal_polar_phonon_meV": 49}, "structure": {"cell": {"a": 7.803, "c": 6.087}, "sites": [["Bi", "2b", "1/3", "2/3", 0], ["Bi", "6c", 0.1435, 0.3413, 0.4979], ["O", "6c", 0.0807, 0.4922, 0.8005], ["O", "6c", 0.116, 0.867, 0.1173]], "relaxed_in": "r²SCAN", "starting_structure": "a calculated one from the Materials Project"}, "ground_state": {"method": "r²SCAN", "program": "dft", "energy_above_hull_meV_per_atom": 35, "magnetic_order": "none"}, "notes_on_the_results": {"notes": ["ε∞ is 6.38 and ε₀ is 39.1, and 1/ε∞ − 1/ε₀, as a mean over directions, is 0.131. The longitudinal polar modes that screen most lie between 32 and 76 meV.", "Electrons, at Γ: the conductivity mass is 0.34, and α uses ⟨√m⟩² = 0.34. Summed over the polar modes, α is 1.30, and with a mean phonon of 49 meV the length √(ħ/2mω) is 15.2 Å. The polaron is bound by 65.2 meV, and its mass is 0.43.", "Holes, at Γ: the conductivity mass is 1.6, and α uses ⟨√m⟩² = 1.9. Summed over the polar modes, α is 3.08, and with a mean phonon of 49 meV the length √(ħ/2mω) is 6.5 Å. The polaron is bound by 158 meV, and its mass is 4.1. With the band's anisotropy, the coupling adds to the polaron's mass, to first order, as α = 4.47 would in a round band. By direction and band, the masses run from about 0.46 to 4.9 or more, so one mass stands for them only roughly. The band is no ellipsoid, and by a rough estimate its warping could change the polaron's mass by over a fifth. So the polaron's mass counts as no value. Another valley at a point near k = (0.33, 0.33, 0.11), 0.08 eV further from the gap, is left out.", "Each band within 0.12 eV of an edge is calculated out to 0.4 Å⁻¹ from it, and interpolated smoothly between the calculated directions. The conductivity mass is from the carriers' mean squared speed in those bands, by Boltzmann's weights. Their kT is set to two fifths of the phonons' energy, so that a parabolic band's current would be carried at that energy.", "For the coupling and the range of masses, a band is taken as a parabola in each direction, which understates α and the polaron's mass where it flattens further out. Where it doesn't reach the phonons' energy, the parabola is fitted where it comes nearest to that, and is rough. In the coupling, a split-off band counts by its Boltzmann factor at 300 K, or is left out if it's over 0.04 eV away and flat in some direction. A polaron's mass is the conductivity mass times the factor that Feynman's whole solution gives for the ellipsoid that best fits its band.", "The lowest vibration at Γ, at 17 cm⁻¹, is too near zero to tell whether the crystal would distort.", "The remaining notes are on the crystal's structure and ground state.", "The crystal lies 35 meV per atom above another structure of this formula, a measured one (COD 1526458) in space group P2_1/c.", "Without spin–orbit coupling, a wide gap in r²SCAN of an oxide of Bi is typically within about 10% of the measured edge of absorption."]}, "run_times": {"this_property": ["r²SCAN DFPT Γ-point phonons, permittivity and Born charges with their ground state (20 atoms, 80 k-points, further k-points of its own for the field's response): 1.9 min on 16 vCPUs (AMD EPYC).", "r²SCAN single point with band energies (20 atoms, 36 k-points, bands at 56 k-points): 16 s on 16 vCPUs (AMD EPYC).", "r²SCAN single point with band energies, 3 runs (20 atoms, 36 k-points, bands at 7 k-points): 20 to 21 s each on 4 vCPUs (AMD EPYC), summing to 62 s.", "Together these used 39 vCPU-minutes."]}}